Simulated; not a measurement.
{"material": "Si₀.₄₆₈₇₅Ge₀.₅₃₁₂₅/Si₀.₈₇₅Sn₀.₁₂₅ on Si₀.₂₁₈₇₅Ge₀.₇₈₁₂₅(001)", "family": "junctions of silicon, germanium and tin", "design": {"substrate": "Si0.21875Ge0.78125", "face": "001", "first": "Si0.46875Ge0.53125", "second": "Si0.875Sn0.125"}, "junction": "Si₀.₄₆₈₇₅Ge₀.₅₃₁₂₅/Si₀.₈₇₅Sn₀.₁₂₅ on Si₀.₂₁₈₇₅Ge₀.₇₈₁₂₅(001)", "substrate": "Si0.21875Ge0.78125", "face": "001", "method": "VASP. Each layer is strained to the substrate's lattice and relaxed in r²SCAN+rVV10. Its band edges are HSE06's, plus the shift that spin–orbit coupling gives the valence edge in r²SCAN. A superlattice of the two, relaxed in r²SCAN, lines them up. An alloy's conduction edge is the centre of its lowest unfolded valley. Its valence edge comes from the centre of its cell's three top levels, split again by the standard three-band formula, with its parents' calculated splitting under this strain and the cell's own strength of spin–orbit coupling.", "check_against_measurements": {"summary": "Against 19 measured junctions on (001), the barrier for holes missed by 0.10 eV on average, which passed narrowly. Most were measured by only one laboratory each, 17 have pure silicon as one side, and only three differ in tin, by up to 10%. The four barriers for electrons all join silicon to alloys with at most 35% germanium, so those in germanium-rich or tin alloys are unchecked, as are junctions of germanium with its tin alloys, the (110) face and the gaps.", "properties": {"barrier for holes": {"bar": "met", "least_change_taken_as_resolved": "0.2 eV"}, "barrier for electrons": {"bar": "missed, with only four measured junctions against the six needed, though those were 0.05 eV off on average", "least_change_taken_as_resolved": "0.2 eV"}}}, "limits": "The atoms are at rest and the interfaces abrupt. Each layer is taken as coherent and uniform, whether or not it could be grown so. This method's gaps are mostly too small, by up to about 0.3 eV in cubic III–V compounds, 0.5 in cubic II–VI ones and 0.9 in ZnO, so it can close a narrow gap that is really open. Against the centre of the top levels in cells of 256 atoms, in r²SCAN without spin–orbit coupling, an alloy's valence edge was mostly within 0.04 eV, but up to 0.12 too low in alloys of very unlike anions, whose highest, partly localised level lay up to 0.18 above it. The small cell also mixes the valleys, so the conduction edge can lie 0.3 eV above the cell's lowest level, and is then uncertain by about 0.1.", "definition": "A barrier is the step in energy that a carrier meets in passing from the first layer into the second, as the mean of the superlattice's two interfaces. For electrons it is the second layer's conduction edge less the first's, and for holes the first layer's valence edge less the second's.", "barriers_eV": {"HSE06": {"electrons": -0.178, "holes": 0.127}, "HSE06 with spin–orbit coupling": {"electrons": -0.178, "holes": 0.113}}, "alignment_as_calculated": "of type II, with electrons in the second layer and holes in the first, whose edges lie 0.64 eV apart, though its smaller barrier is near enough to zero for the method's error to change the type", "first_layer": {"material": "Si0.46875Ge0.53125", "cell": "one special quasirandom structure of 32 atoms", "unstrained_a_by_Vegards_law_A": 5.548, "mean_strain_in_plane_percent": 0.97, "strain_along_growth_axis_percent": -0.98, "mean_tensile_stress_in_plane_GPa": 1.8, "mean_bond_lengths_A": {"Ge–Ge": 2.449, "Si–Ge": 2.406, "Si–Si": 2.37}, "band_gap_eV": {"HSE06": 0.852, "HSE06 with spin–orbit coupling": 0.82}, "HSE06_valleys_above_conduction_edge_eV": {"Δ": [0.21, 0.21, 0.0], "X": [0.33, 0.32, 0.14], "L": [0.43, 0.44, 0.44, 0.45], "Γ": [1.35]}, "splitting_of_top_two_valence_bands_from_its_parents_under_this_strain_eV": 0.099, "small_cells_own_highest_level_above_the_valence_edge_eV": -0.002, "structure_before_relaxing": {"cell_A": [[7.922, 0.0, 0.0], [0.0, 7.922, 0.0], [0.0, 0.0, 10.995]], "symbols": ["Ge", "Ge", "Ge", "Ge", "Si", "Si", "Si", "Ge", "Ge", "Si", "Ge", "Ge", "Si", "Ge", "Ge", "Ge", "Ge", "Si", "Si", "Si", "Si", "Ge", "Si", "Si", "Ge", "Ge", "Ge", "Si", "Si", "Si", "Ge", "Si"], "positions_A": [[0.0, 0.0, 0.687], [1.981, 0.0, 2.062], [1.981, 1.981, 3.436], [0.0, 1.981, 4.81], [0.0, 0.0, 6.185], [1.981, 0.0, 7.559], [1.981, 1.981, 8.934], [0.0, 1.981, 10.308], [0.0, 3.961, 0.687], [1.981, 3.961, 2.062], [1.981, 5.942, 3.436], [0.0, 5.942, 4.81], [0.0, 3.961, 6.185], [1.981, 3.961, 7.559], [1.981, 5.942, 8.934], [0.0, 5.942, 10.308], [3.961, 0.0, 0.687], [5.942, 0.0, 2.062], [5.942, 1.981, 3.436], [3.961, 1.981, 4.81], [3.961, 0.0, 6.185], [5.942, 0.0, 7.559], [5.942, 1.981, 8.934], [3.961, 1.981, 10.308], [3.961, 3.961, 0.687], [5.942, 3.961, 2.062], [5.942, 5.942, 3.436], [3.961, 5.942, 4.81], [3.961, 3.961, 6.185], [5.942, 3.961, 7.559], [5.942, 5.942, 8.934], [3.961, 5.942, 10.308]]}, "structure_after_relaxing": {"cell_A": [[7.922, 0.0, 0.0], [0.0, 7.922, 0.0], [0.0, 0.0, 10.987]], "symbols": ["Ge", "Ge", "Ge", "Ge", "Si", "Si", "Si", "Ge", "Ge", "Si", "Ge", "Ge", "Si", "Ge", "Ge", "Ge", "Ge", "Si", "Si", "Si", "Si", "Ge", "Si", "Si", "Ge", "Ge", "Ge", "Si", "Si", "Si", "Ge", "Si"], "positions_A": [[-0.034, 0.014, 0.711], [1.998, 0.004, 2.066], [2.011, 2.011, 3.455], [-0.028, 1.98, 4.827], [0.024, 0.012, 6.213], [1.996, 0.031, 7.527], [2.011, 1.953, 8.904], [0.0, 1.981, 10.245], [0.026, 3.948, 0.711], [1.997, 3.956, 2.066], [2.011, 5.91, 3.457], [-0.001, 5.941, 4.864], [-0.032, 3.948, 6.213], [1.996, 3.931, 7.526], [2.012, 5.973, 8.905], [-0.004, 5.942, 10.298], [3.996, 0.012, 0.652], [5.924, 0.03, 2.086], [5.911, 1.952, 3.455], [3.986, 1.98, 4.826], [3.937, 0.011, 6.158], [5.927, 0.026, 7.533], [5.912, 2.009, 8.904], [3.961, 1.981, 10.246], [3.933, 3.95, 0.652], [5.924, 3.932, 2.087], [5.911, 5.973, 3.457], [3.962, 5.941, 4.858], [3.995, 3.949, 6.159], [5.927, 3.934, 7.533], [5.911, 5.911, 8.906], [3.965, 5.942, 10.295]]}}, "second_layer": {"material": "Si0.875Sn0.125", "cell": "one special quasirandom structure of 32 atoms", "unstrained_a_by_Vegards_law_A": 5.569, "mean_strain_in_plane_percent": 0.59, "strain_along_growth_axis_percent": -0.58, "mean_tensile_stress_in_plane_GPa": 1.1, "mean_bond_lengths_A": {"Si–Si": 2.379, "Si–Sn": 2.541, "Sn–Sn": 2.697}, "band_gap_eV": {"HSE06": 0.8, "HSE06 with spin–orbit coupling": 0.754}, "HSE06_valleys_above_conduction_edge_eV": {"Δ": [0.17, 0.17, 0.0], "X": [0.22, 0.25, 0.07], "L": [0.84, 0.82, 0.85, 0.83], "Γ": [1.84]}, "splitting_of_top_two_valence_bands_from_its_parents_under_this_strain_eV": 0.055, "small_cells_own_highest_level_above_the_valence_edge_eV": 0.021, "structure_before_relaxing": {"cell_A": [[7.922, 0.0, 0.0], [0.0, 7.922, 0.0], [0.0, 0.0, 11.076]], "symbols": ["Si", "Si", "Si", "Si", "Si", "Si", "Si", "Si", "Si", "Si", "Si", "Si", "Si", "Si", "Si", "Si", "Si", "Si", "Si", "Sn", "Si", "Sn", "Si", "Sn", "Si", "Si", "Si", "Si", "Si", "Si", "Sn", "Si"], "positions_A": [[0.0, 0.0, 0.692], [1.981, 0.0, 2.077], [1.981, 1.981, 3.461], [0.0, 1.981, 4.846], [0.0, 0.0, 6.23], [1.981, 0.0, 7.615], [1.981, 1.981, 9.0], [0.0, 1.981, 10.384], [0.0, 3.961, 0.692], [1.981, 3.961, 2.077], [1.981, 5.942, 3.461], [0.0, 5.942, 4.846], [0.0, 3.961, 6.23], [1.981, 3.961, 7.615], [1.981, 5.942, 9.0], [0.0, 5.942, 10.384], [3.961, 0.0, 0.692], [5.942, 0.0, 2.077], [5.942, 1.981, 3.461], [3.961, 1.981, 4.846], [3.961, 0.0, 6.23], [5.942, 0.0, 7.615], [5.942, 1.981, 9.0], [3.961, 1.981, 10.384], [3.961, 3.961, 0.692], [5.942, 3.961, 2.077], [5.942, 5.942, 3.461], [3.961, 5.942, 4.846], [3.961, 3.961, 6.23], [5.942, 3.961, 7.615], [5.942, 5.942, 9.0], [3.961, 5.942, 10.384]]}, "structure_after_relaxing": {"cell_A": [[7.922, 0.0, 0.0], [0.0, 7.922, 0.0], [0.0, 0.0, 11.074]], "symbols": ["Si", "Si", "Si", "Si", "Si", "Si", "Si", "Si", "Si", "Si", "Si", "Si", "Si", "Si", "Si", "Si", "Si", "Si", "Si", "Sn", "Si", "Sn", "Si", "Sn", "Si", "Si", "Si", "Si", "Si", "Si", "Sn", "Si"], "positions_A": [[0.022, 0.002, 0.693], [1.944, -0.017, 2.104], [1.866, 1.995, 3.34], [0.04, 1.995, 4.784], [0.132, -0.009, 6.073], [1.93, -0.04, 7.608], [1.87, 1.98, 8.894], [0.03, 2.008, 10.393], [0.043, 3.972, 0.716], [1.946, 3.974, 2.103], [1.959, 5.917, 3.461], [0.021, 5.923, 4.81], [0.026, 3.968, 6.171], [1.946, 3.994, 7.615], [1.95, 5.938, 9.033], [0.132, 5.934, 10.507], [3.941, -0.086, 0.819], [5.98, -0.038, 2.077], [6.058, 1.977, 3.366], [3.928, 1.991, 4.795], [3.815, -0.115, 6.206], [5.974, 0.067, 7.513], [6.068, 2.108, 8.985], [3.947, 2.0, 10.396], [3.926, 4.053, 0.844], [5.981, 3.996, 2.081], [5.964, 5.94, 3.488], [3.938, 5.912, 4.825], [3.946, 4.051, 6.302], [5.986, 3.909, 7.516], [5.945, 5.84, 9.142], [3.814, 5.93, 10.522]]}}, "superlattice_before_relaxing": {"cell_A": [[7.922, 0.0, 0.0], [0.0, 7.922, 0.0], [0.0, 0.0, 33.091]], "symbols": ["Ge", "Ge", "Ge", "Ge", "Si", "Si", "Si", "Ge", "Ge", "Si", "Ge", "Ge", "Si", "Ge", "Ge", "Ge", "Ge", "Si", "Si", "Si", "Si", "Ge", "Si", "Si", "Ge", "Ge", "Ge", "Si", "Si", "Si", "Ge", "Si", "Ge", "Ge", "Ge", "Ge", "Ge", "Si", "Ge", "Ge", "Ge", "Si", "Si", "Si", "Ge", "Ge", "Ge", "Si", "Si", "Si", "Si", "Si", "Si", "Si", "Si", "Si", "Si", "Si", "Si", "Si", "Si", "Si", "Si", "Si", "Si", "Si", "Si", "Sn", "Si", "Sn", "Si", "Sn", "Si", "Si", "Si", "Si", "Si", "Si", "Sn", "Si", "Si", "Si", "Si", "Si", "Si", "Si", "Si", "Si", "Si", "Si", "Si", "Sn", "Si", "Si", "Si", "Si"], "positions_A": [[7.888, 0.014, 0.711], [1.998, 0.004, 2.066], [2.011, 2.011, 3.455], [7.895, 1.98, 4.827], [0.024, 0.012, 6.213], [1.996, 0.031, 7.527], [2.011, 1.953, 8.904], [0.0, 1.981, 10.245], [0.026, 3.948, 0.711], [1.997, 3.956, 2.066], [2.011, 5.91, 3.457], [7.922, 5.941, 4.864], [7.891, 3.948, 6.213], [1.996, 3.931, 7.526], [2.012, 5.973, 8.905], [7.919, 5.942, 10.298], [3.996, 0.012, 0.652], [5.924, 0.03, 2.086], [5.911, 1.952, 3.455], [3.986, 1.98, 4.826], [3.937, 0.011, 6.158], [5.927, 0.026, 7.533], [5.912, 2.009, 8.904], [3.961, 1.981, 10.246], [3.933, 3.95, 0.652], [5.924, 3.932, 2.087], [5.911, 5.973, 3.457], [3.962, 5.941, 4.858], [3.995, 3.949, 6.159], [5.927, 3.934, 7.533], [5.911, 5.911, 8.906], [3.965, 5.942, 10.295], [7.888, 0.014, 11.698], [1.998, 0.004, 13.053], [2.011, 2.011, 14.442], [7.895, 1.98, 15.814], [0.026, 3.948, 11.698], [1.997, 3.956, 13.053], [2.011, 5.91, 14.444], [7.922, 5.941, 15.851], [3.996, 0.012, 11.639], [5.924, 0.03, 13.073], [5.911, 1.952, 14.442], [3.986, 1.98, 15.813], [3.933, 3.95, 11.639], [5.924, 3.932, 13.074], [5.911, 5.973, 14.444], [3.962, 5.941, 15.845], [0.022, 0.002, 17.173], [1.944, 7.906, 18.584], [1.866, 1.995, 19.821], [0.04, 1.995, 21.265], [0.132, 7.913, 22.553], [1.93, 7.883, 24.089], [1.87, 1.98, 25.374], [0.03, 2.008, 26.874], [0.043, 3.972, 17.197], [1.946, 3.974, 18.584], [1.959, 5.917, 19.941], [0.021, 5.923, 21.291], [0.026, 3.968, 22.651], [1.946, 3.994, 24.096], [1.95, 5.938, 25.513], [0.132, 5.934, 26.988], [3.941, 7.836, 17.299], [5.98, 7.885, 18.558], [6.058, 1.977, 19.846], [3.928, 1.991, 21.275], [3.815, 7.808, 22.687], [5.974, 0.067, 23.994], [6.068, 2.108, 25.465], [3.947, 2.0, 26.877], [3.926, 4.053, 17.324], [5.981, 3.996, 18.561], [5.964, 5.94, 19.969], [3.938, 5.912, 21.306], [3.946, 4.051, 22.782], [5.986, 3.909, 23.996], [5.945, 5.84, 25.622], [3.814, 5.93, 27.002], [0.022, 0.002, 28.247], [1.944, 7.906, 29.658], [1.866, 1.995, 30.894], [0.04, 1.995, 32.338], [0.043, 3.972, 28.27], [1.946, 3.974, 29.658], [1.959, 5.917, 31.015], [0.021, 5.923, 32.365], [3.941, 7.836, 28.373], [5.98, 7.885, 29.632], [6.058, 1.977, 30.92], [3.928, 1.991, 32.349], [3.926, 4.053, 28.398], [5.981, 3.996, 29.635], [5.964, 5.94, 31.042], [3.938, 5.912, 32.38]]}, "superlattice_after_relaxing": {"cell_A": [[7.922, 0.0, 0.0], [0.0, 7.922, 0.0], [0.0, 0.0, 33.091]], "symbols": ["Ge", "Ge", "Ge", "Ge", "Si", "Si", "Si", "Ge", "Ge", "Si", "Ge", "Ge", "Si", "Ge", "Ge", "Ge", "Ge", "Si", "Si", "Si", "Si", "Ge", "Si", "Si", "Ge", "Ge", "Ge", "Si", "Si", "Si", "Ge", "Si", "Ge", "Ge", "Ge", "Ge", "Ge", "Si", "Ge", "Ge", "Ge", "Si", "Si", "Si", "Ge", "Ge", "Ge", "Si", "Si", "Si", "Si", "Si", "Si", "Si", "Si", "Si", "Si", "Si", "Si", "Si", "Si", "Si", "Si", "Si", "Si", "Si", "Si", "Sn", "Si", "Sn", "Si", "Sn", "Si", "Si", "Si", "Si", "Si", "Si", "Sn", "Si", "Si", "Si", "Si", "Si", "Si", "Si", "Si", "Si", "Si", "Si", "Si", "Sn", "Si", "Si", "Si", "Si"], "positions_A": [[7.876, 0.011, 0.648], [1.964, -0.021, 2.064], [2.009, 2.016, 3.427], [7.897, 1.981, 4.825], [0.026, 0.027, 6.24], [2.0, 0.036, 7.546], [2.015, 1.952, 8.926], [0.002, 1.981, 10.271], [0.009, 3.96, 0.638], [1.966, 3.987, 2.051], [1.971, 5.909, 3.486], [7.925, 5.941, 4.931], [7.892, 3.935, 6.241], [2.001, 3.925, 7.546], [2.012, 5.972, 8.924], [7.919, 5.94, 10.327], [4.003, -0.117, 0.726], [5.952, 0.001, 2.101], [5.913, 1.954, 3.44], [3.983, 1.982, 4.814], [3.934, 0.013, 6.161], [5.922, 0.032, 7.55], [5.908, 2.01, 8.928], [3.96, 1.981, 10.268], [3.945, 4.086, 0.715], [5.952, 3.964, 2.101], [5.949, 5.975, 3.505], [3.958, 5.942, 4.857], [3.993, 3.948, 6.162], [5.922, 3.929, 7.55], [5.91, 5.909, 8.926], [3.964, 5.94, 10.322], [7.888, 0.016, 11.731], [2.003, 0.009, 13.088], [2.015, 2.001, 14.51], [7.888, 1.969, 15.883], [0.031, 3.943, 11.737], [2.004, 3.946, 13.102], [2.028, 5.914, 14.478], [7.909, 5.941, 15.829], [3.995, 0.017, 11.662], [5.917, 0.036, 13.104], [5.91, 1.948, 14.494], [3.998, 1.97, 15.889], [3.929, 3.942, 11.667], [5.918, 3.92, 13.104], [5.895, 5.97, 14.453], [3.976, 5.941, 15.897], [-0.003, -0.042, 17.231], [1.973, 7.89, 18.545], [1.869, 2.004, 19.755], [0.062, 1.996, 21.24], [0.146, 7.904, 22.516], [1.929, 7.879, 24.069], [1.867, 1.98, 25.349], [0.037, 2.014, 26.851], [-0.025, 3.989, 17.21], [1.972, 3.981, 18.481], [1.997, 5.9, 19.892], [0.033, 5.914, 21.235], [0.036, 3.971, 22.621], [1.945, 3.996, 24.077], [1.951, 5.937, 25.492], [0.141, 5.933, 26.97], [3.973, 7.918, 17.235], [5.959, 7.895, 18.579], [6.061, 1.971, 19.869], [3.91, 1.993, 21.255], [3.809, 7.81, 22.67], [5.982, 0.067, 23.966], [6.072, 2.111, 25.445], [3.942, 2.007, 26.856], [3.993, 3.954, 17.215], [5.959, 3.974, 18.584], [5.934, 5.935, 19.961], [3.934, 5.904, 21.307], [3.944, 4.045, 22.773], [5.992, 3.909, 23.972], [5.946, 5.838, 25.608], [3.805, 5.928, 26.988], [0.025, 0.008, 28.215], [1.935, 7.92, 29.639], [1.86, 1.968, 30.942], [-0.025, 1.98, 32.326], [0.06, 3.973, 28.259], [1.936, 3.974, 29.703], [1.945, 5.964, 31.029], [-0.015, 5.952, 32.369], [3.934, 7.84, 28.349], [5.983, 7.889, 29.586], [6.056, 1.989, 30.852], [3.98, 1.979, 32.331], [3.904, 4.055, 28.394], [5.984, 4.005, 29.584], [5.976, 5.943, 30.988], [3.973, 5.952, 32.319]]}, "run_times": ["r²SCAN+rVV10 relaxation of a strained layer in VASP, 2 runs (32 atoms): 1,091 to 1,099 s each on 16 vCPUs (Intel Xeon).", "r²SCAN and HSE06 levels of a strained layer in VASP, 2 runs (32 atoms): 656 to 1,861 s each on 16 vCPUs (AMD EPYC).", "r²SCAN levels of a strained layer, without and with spin–orbit coupling, in VASP, 2 runs (32 atoms): 331 to 671 s each on 16 vCPUs (AMD EPYC, Intel Xeon).", "r²SCAN relaxation of the superlattice in VASP (96 atoms): 1,160 s on 60 vCPUs (AMD EPYC)."]}